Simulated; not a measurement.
{"material": "amorphous SiO₂/largely crystalline HfO₂ with an oxide layer of 75% Ga and 25% Te", "family": "dipole layers between amorphous silica and largely crystalline hafnia", "design": {"dopant": "Te", "codopant": "Ga", "share": 75}, "added_cations_1e14_per_cm2": {"Ga": 5.44, "Te": 1.81}, "method": "Learned potentials made this structure. NEP89 quenched the two films, and PET-MAD relaxed them, and then, with every mass set to 25 u, melted the middle of the stack at 5000 K, held it at 3200 K for 4.5 ps, cooled it to 1400 K in 9 ps and then to 100 K, and relaxed it. r²SCAN at 500 eV (PAW, Γ point, dipole correction) then relaxed it for up to 12 steps, towards 0.12 eV/Å. Atoms tagged 0 stayed where the potentials put them, and those tagged 2 moved as one body. The undoped stacks' and crystalline oxides' values were calculated beforehand in the DFT code, with the same PAW files. A threshold shift is the vacuum step of a blank, which is the same stack with a layer of HfO₂, less this stack's.", "check_against_measurements": "This method missed its check: for six elements, differences between mean shifts were 0.32 V off, where 0.25 was allowed and predicting no change gives 0.44. That supports a large change's direction, and not its size. The other quantities are unchecked. No measured shift was compared for Ga. No measured shift was compared for Te.", "limits": "There is no silicon channel, gate metal or fixed charge, and the layer was put at the interface by hand. The potentials have no explicit long-range electrostatics. PET-MAD's energies favour large dipoles more than r²SCAN's do, so it probably exaggerates differences between layers. The slab's free faces can set its gap. The melt's height is fixed by an assumed volume for each oxide, which the added thickness mostly repeats.", "note": "This is one small glass. Its step scatters from glass to glass by 0.6 to 1.2 V, depending on the layer, so only the mean of many is a prediction. A state's shares are as the DFT code divides it among the atoms, and another division would give other shares.", "zero_of_the_shifts": "The blank only adds HfO₂ to HfO₂, which should shift nothing, yet its vacuum step lies 0.26 ± 0.05 V from that of the stack with no layer, for an unknown cause. So the zero of these shifts is unsure by about that much, and those from the blank were mostly more negative than the measured ones. This layer's mean shift is negative from the blank and positive from the stack with no layer, so the calculation doesn't show which way it moves a threshold.", "threshold_shift_of_all_cells_V": {"mean": -0.071, "standard_error": 0.067, "cells": 128, "mean_from_the_stack_with_no_layer": 0.193}, "r2SCAN": {"vacuum_step_hafnia_less_silica_eV": -1.919, "slab_gap_eV": 3.439, "highest_filled_state_shares": {"Si": 0.0, "O": 0.95, "Hf": 0.05, "Te": 0.0, "Ga": 0.0}, "lowest_empty_state_shares": {"Si": 0.02, "O": 0.43, "Hf": 0.01, "Te": 0.53, "Ga": 0.02}, "threshold_shift_V": -0.386, "largest_force_left_eV_per_angstrom": 0.101, "dopants": {"Ga": {"effective_coordination_number": 4.01, "oxygen_bond_angstrom": 1.86, "share_of_its_oxygens_on_Si": 0.68, "share_of_its_oxygens_on_Hf": 0.21}, "Te": {"effective_coordination_number": 3.0, "oxygen_bond_angstrom": 1.894, "share_of_its_oxygens_on_Si": 0.5, "share_of_its_oxygens_on_Hf": 0.17}}, "Si_O_Si_bridges": 39, "oxygens_on_one_Si": 18, "O_O_bonds": 0}, "structure_from_the_learned_potentials": {"cell_angstrom": [10.5, 10.5, 29.0], "elements": "Si O Si Si Si O O Si O O Si O O O O O Si O Si O O O O Si O Si Si O O O O Si O O O Si Si Si O O O Si Si Si Si O Si O O O O O O Si O O Si O O O O O O O O O Si O O Si O O Hf Hf O O O O Hf O Hf O O O O O O O Hf O O O O Hf Hf O O O Hf Hf O O Hf Hf O O O Hf O O O O O O O Hf Hf O Hf O O O O O O O O Hf O Hf O Hf Hf O O Hf O Hf O Hf O Hf Hf O O O O O O Te Ga O O Ga O Te Ga Ga Ga O O O Ga O O", "tags": "000101000001100001110101011000110100001110110110101011000011010011101011212221211122111211212222122122212211221122212211112211121211211221221111111111111111111111111", "positions_angstrom": [[4.517, 4.554, 6.199], [3.075, 4.313, 6.893], [4.161, 9.939, 6.216], [6.893, 0.282, 12.689], [8.043, 7.101, 6.282], [4.161, 0.634, 10.264], [4.951, 3.144, 5.543], [3.866, 0.668, 8.697], [1.1, 3.578, 8.559], [8.564, 9.489, 8.648], [5.426, 1.963, 6.56], [9.62, 9.134, 11.064], [9.078, 2.627, 18.314], [9.339, 2.092, 8.288], [1.422, 2.11, 6.452], [8.844, 5.83, 5.686], [1.598, 0.598, 7.033], [7.104, 9.409, 13.608], [3.873, 0.072, 11.75], [7.705, 0.338, 11.264], [9.036, 8.365, 6.344], [6.845, 4.154, 14.116], [6.899, 2.22, 7.125], [3.586, 4.987, 13.015], [2.257, 0.732, 8.511], [6.4, 4.69, 12.664], [8.253, 9.55, 10.299], [7.51, 6.721, 7.78], [4.508, 1.939, 7.914], [8.569, 0.456, 6.391], [3.041, 6.282, 12.162], [10.015, 8.5, 12.519], [5.689, 4.797, 7.306], [2.427, 1.805, 15.196], [2.621, 10.382, 5.997], [6.006, 6.187, 8.078], [9.541, 4.578, 6.401], [8.461, 1.982, 6.906], [4.902, 4.352, 12.251], [5.827, 6.002, 9.655], [7.02, 8.554, 10.551], [9.264, 9.726, 7.181], [6.599, 2.655, 14.774], [1.422, 7.495, 16.478], [1.624, 3.633, 7.006], [3.326, 9.039, 11.642], [0.669, 2.032, 15.418], [5.227, 0.574, 5.745], [6.617, 6.32, 12.535], [0.638, 4.596, 6.142], [2.591, 3.694, 13.041], [5.017, 7.252, 7.358], [0.99, 7.879, 12.25], [2.583, 7.843, 12.505], [9.304, 4.631, 8.035], [4.519, 5.859, 5.208], [5.155, 7.275, 5.731], [0.322, 10.137, 7.225], [0.401, 8.76, 16.345], [5.28, 0.264, 12.513], [6.736, 7.377, 5.347], [0.792, 6.23, 15.646], [4.384, 8.617, 5.31], [4.37, 9.854, 7.856], [10.292, 0.852, 15.974], [9.893, 3.508, 10.523], [2.232, 2.194, 13.506], [8.979, 3.137, 5.884], [2.919, 8.156, 14.029], [10.008, 3.449, 8.92], [2.805, 1.038, 12.554], [0.61, 2.22, 13.77], [3.732, 2.848, 22.271], [1.994, 6.278, 19.682], [8.975, 1.437, 21.786], [3.734, 1.476, 23.746], [1.984, 3.966, 21.969], [3.822, 10.442, 19.89], [0.233, 2.852, 22.267], [6.969, 2.615, 19.782], [5.481, 1.102, 19.617], [5.838, 7.666, 14.971], [5.48, 1.438, 21.785], [3.73, 6.736, 23.717], [3.788, 2.527, 20.161], [5.605, 7.665, 18.089], [9.078, 10.282, 18.232], [1.987, 9.223, 21.957], [5.578, 6.308, 19.54], [4.525, 10.083, 15.889], [7.232, 4.297, 23.79], [0.246, 7.819, 20.194], [3.729, 4.294, 23.792], [0.235, 8.106, 22.238], [5.48, 5.444, 23.355], [8.98, 3.963, 21.975], [0.286, 0.042, 20.005], [3.738, 9.532, 23.776], [8.985, 0.182, 23.363], [0.195, 9.084, 18.547], [5.48, 3.964, 21.98], [0.234, 4.296, 23.784], [7.235, 8.103, 22.242], [3.702, 3.723, 18.535], [0.231, 6.736, 23.709], [5.478, 6.691, 21.763], [4.68, 2.042, 17.747], [9.046, 6.476, 19.674], [5.489, 9.221, 21.96], [1.984, 6.696, 21.759], [2.003, 2.339, 18.201], [5.464, 4.682, 18.081], [7.229, 1.478, 23.747], [0.236, 9.534, 23.776], [0.234, 1.477, 23.737], [9.053, 1.178, 19.698], [3.736, 8.104, 22.239], [7.229, 6.736, 23.718], [7.343, 3.725, 18.083], [3.597, 7.771, 19.853], [0.149, 5.218, 19.728], [7.232, 2.842, 16.25], [8.976, 6.692, 21.76], [7.239, 9.533, 23.781], [7.434, 5.29, 19.487], [3.806, 5.26, 19.946], [7.288, 0.065, 19.951], [1.984, 5.444, 23.348], [9.012, 7.239, 12.856], [7.229, 2.85, 22.273], [0.307, 2.548, 20.148], [7.368, 9.097, 18.444], [8.982, 5.444, 23.35], [7.752, 9.523, 16.245], [7.231, 7.788, 20.123], [5.487, 0.182, 23.364], [1.988, 1.44, 21.784], [0.388, 3.64, 18.356], [8.984, 9.221, 21.958], [1.988, 0.182, 23.362], [2.067, 9.939, 18.21], [2.062, 1.006, 19.701], [3.938, 9.028, 18.266], [5.628, 10.154, 18.177], [2.099, 4.866, 18.135], [3.071, 7.652, 16.547], [1.252, 7.29, 18.082], [9.908, 9.535, 13.736], [8.355, 6.793, 15.441], [9.296, 4.894, 11.681], [4.178, 1.369, 16.072], [8.998, 7.782, 18.214], [3.951, 5.44, 14.514], [4.075, 7.179, 15.027], [7.257, 1.517, 13.739], [9.552, 5.348, 15.562], [6.155, 9.466, 15.333], [7.048, 6.802, 10.675], [9.51, 9.773, 15.495], [0.421, 3.392, 16.236], [8.779, 6.098, 10.385], [9.162, 5.034, 17.417], [7.438, 7.447, 13.889], [7.55, 4.062, 11.664], [5.026, 2.347, 14.818]]}, "structure_after_r2SCAN": {"cell_angstrom": [10.5, 10.5, 29.0], "elements": "Si O Si Si Si O O Si O O Si O O O O O Si O Si O O O O Si O Si Si O O O O Si O O O Si Si Si O O O Si Si Si Si O Si O O O O O O Si O O Si O O O O O O O O O Si O O Si O O Hf Hf O O O O Hf O Hf O O O O O O O Hf O O O O Hf Hf O O O Hf Hf O O Hf Hf O O O Hf O O O O O O O Hf Hf O Hf O O O O O O O O Hf O Hf O Hf Hf O O Hf O Hf O Hf O Hf Hf O O O O O O Te Ga O O Ga O Te Ga Ga Ga O O O Ga O O", "tags": "000101000001100001110101011000110100001110110110101011000011010011101011212221211122111211212222122122212211221122212211112211121211211221221111111111111111111111111", "positions_angstrom": [[4.517, 4.554, 6.199], [3.075, 4.313, 6.893], [4.161, 9.939, 6.216], [7.025, 0.241, 12.629], [8.043, 7.101, 6.282], [4.245, 0.598, 10.237], [4.951, 3.144, 5.543], [3.866, 0.668, 8.697], [1.1, 3.578, 8.559], [8.564, 9.489, 8.648], [5.426, 1.963, 6.56], [9.719, 9.133, 11.012], [9.38, 2.399, 18.201], [9.339, 2.092, 8.288], [1.422, 2.11, 6.452], [8.844, 5.83, 5.686], [1.598, 0.598, 7.033], [7.306, 9.386, 13.538], [4.013, -0.017, 11.705], [7.8, 0.345, 11.193], [9.036, 8.365, 6.344], [6.967, 4.116, 14.021], [6.899, 2.22, 7.125], [3.725, 4.904, 12.866], [2.257, 0.732, 8.511], [6.505, 4.642, 12.573], [8.327, 9.535, 10.287], [7.51, 6.721, 7.78], [4.508, 1.939, 7.914], [8.569, 0.456, 6.391], [3.148, 6.188, 12.027], [10.168, 8.456, 12.425], [5.689, 4.797, 7.306], [2.64, 1.696, 15.087], [2.621, 10.382, 5.997], [6.006, 6.187, 8.078], [9.541, 4.578, 6.401], [8.461, 1.982, 6.906], [5.033, 4.276, 12.096], [5.858, 6.015, 9.657], [7.122, 8.524, 10.597], [9.264, 9.726, 7.181], [6.774, 2.622, 14.682], [1.685, 7.302, 16.336], [1.624, 3.633, 7.006], [3.494, 8.945, 11.592], [0.904, 1.88, 15.337], [5.227, 0.574, 5.745], [6.743, 6.267, 12.475], [0.638, 4.596, 6.142], [2.733, 3.613, 12.947], [5.017, 7.252, 7.358], [1.117, 7.809, 12.076], [2.695, 7.742, 12.392], [9.304, 4.631, 8.035], [4.519, 5.859, 5.208], [5.155, 7.275, 5.731], [0.322, 10.137, 7.225], [0.667, 8.572, 16.244], [5.411, 0.187, 12.474], [6.736, 7.377, 5.347], [0.999, 6.065, 15.5], [4.384, 8.617, 5.31], [4.37, 9.854, 7.856], [10.58, 0.685, 15.926], [9.966, 3.478, 10.524], [2.395, 2.112, 13.415], [8.979, 3.137, 5.884], [2.986, 7.995, 13.944], [10.008, 3.449, 8.92], [2.93, 0.933, 12.486], [0.78, 2.115, 13.704], [4.051, 2.542, 22.143], [2.293, 6.026, 19.546], [9.294, 1.132, 21.658], [4.053, 1.17, 23.618], [2.304, 3.66, 21.841], [4.144, 10.171, 19.747], [0.552, 2.546, 22.138], [7.295, 2.331, 19.674], [5.793, 0.831, 19.482], [6.038, 7.602, 14.872], [5.8, 1.132, 21.657], [4.049, 6.43, 23.588], [4.096, 2.241, 20.042], [5.904, 7.409, 17.979], [9.386, 10.039, 18.1], [2.306, 8.917, 21.829], [5.876, 6.046, 19.427], [4.752, 9.971, 15.746], [7.552, 3.991, 23.662], [0.568, 7.533, 20.062], [4.048, 3.988, 23.663], [0.555, 7.8, 22.109], [5.8, 5.138, 23.227], [9.3, 3.657, 21.846], [0.584, -0.227, 19.896], [4.057, 9.226, 23.647], [9.304, -0.124, 23.235], [0.494, 8.835, 18.44], [5.799, 3.658, 21.851], [0.554, 3.991, 23.656], [7.554, 7.797, 22.114], [4.018, 3.483, 18.449], [0.551, 6.43, 23.581], [5.797, 6.385, 21.635], [5.019, 1.817, 17.647], [9.351, 6.209, 19.538], [5.809, 8.915, 21.832], [2.304, 6.39, 21.631], [2.322, 2.082, 18.064], [5.77, 4.447, 17.995], [7.549, 1.172, 23.619], [0.556, 9.228, 23.647], [0.554, 1.171, 23.608], [9.349, 0.918, 19.562], [4.056, 7.798, 22.111], [7.549, 6.431, 23.59], [7.653, 3.504, 17.997], [3.899, 7.497, 19.712], [0.454, 4.95, 19.603], [7.516, 2.761, 16.107], [9.296, 6.387, 21.632], [7.558, 9.227, 23.653], [7.736, 5.021, 19.412], [4.104, 4.991, 19.859], [7.59, -0.219, 19.818], [2.303, 5.138, 23.22], [9.16, 7.212, 12.792], [7.549, 2.544, 22.144], [0.636, 2.26, 20.011], [7.666, 8.834, 18.316], [9.301, 5.138, 23.222], [8.023, 9.323, 16.135], [7.544, 7.51, 19.993], [5.807, -0.124, 23.236], [2.307, 1.134, 21.656], [0.704, 3.392, 18.248], [9.304, 8.915, 21.83], [2.307, -0.124, 23.233], [2.363, 9.686, 18.103], [2.364, 0.738, 19.571], [4.239, 8.777, 18.138], [5.936, 9.902, 18.008], [2.417, 4.617, 18.023], [3.336, 7.486, 16.423], [1.53, 7.03, 17.932], [10.16, 9.466, 13.664], [8.547, 6.583, 15.347], [9.38, 4.873, 11.647], [4.39, 1.24, 15.97], [9.302, 7.54, 18.098], [4.167, 5.371, 14.336], [4.286, 7.104, 14.856], [7.399, 1.492, 13.642], [9.764, 5.172, 15.469], [6.406, 9.394, 15.256], [7.158, 6.768, 10.617], [9.782, 9.621, 15.431], [0.675, 3.24, 16.156], [8.886, 6.068, 10.346], [9.41, 4.853, 17.329], [7.621, 7.343, 13.842], [7.656, 4.038, 11.57], [5.204, 2.322, 14.785]]}, "run_times": ["melt and quench of 2 cells with the learned potential PET-MAD, 64 runs (165 atoms): 2,039 to 6,008 s each on 4 vCPUs (AMD EPYC, Intel Xeon).", "r²SCAN relaxation, 128 runs (165 atoms): 120 to 684 s each on 16 vCPUs (AMD EPYC, Intel Xeon).", "HSE06 single point, 4 runs (165 atoms): 611 to 783 s each on 16 vCPUs (AMD EPYC)."]}